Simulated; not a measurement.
{"formula": "CH7N9", "space_group": "P2_1/c", "property": "relaxed structure and formation energy", "method": {"name": "r²SCAN+rVV10", "program": "dft", "known_error": "On molecular and organic crystals with hydrogen in our tests, none with a Hubbard U, it put 14 formation energies 0.1 eV per atom below their measured enthalpies, and made volumes 5% too small, on average."}, "notes": ["The hull is built from a list of measured and predicted phases of these elements, in the same method. Most of those were relaxed by a learned potential and then loosely by DFT, which in a few left the potential's cell as it was.", "The formation energy leaves out zero-point energy, which matters with so much hydrogen, and in our tests those of compounds rich in N–H bonds lay 0.06 to 0.19 eV per atom below their measured enthalpies.", "The cohesive energy is relative to free atoms, and not to free molecules.", "An organic compound can lie far above the hull and still keep, since its bonds change only over high barriers.", "The groups are judged by their atoms' distances, and leave out bonds to metals.", "A label such as H1 counts that element's sites, in the structure's order.", "The formation energy is relative to graphite, H₂ molecules and N₂ molecules.", "Our list of phases has no other structure of this formula, so none was compared.", "In a crystal of molecules, the gap in r²SCAN+rVV10 was typically 35 to 45% narrower than by G₀W₀ in our tests."], "structure": {"cell": {"a": 8.169, "b": 6.81, "c": 12.659, "beta": 118.65}, "sites": [["C", "4e", 0.0557, 0.0989, 0.3998], ["H", "4e", 0.0238, 0.1833, 0.6435], ["H", "4e", 0.133, 0.6821, 0.6872], ["H", "4e", 0.1899, 0.028, 0.0466], ["H", "4e", 0.2126, 0.5804, 0.2339], ["H", "4e", 0.2109, 0.6505, 0.9682], ["H", "4e", 0.266, 0.0178, 0.9479], ["H", "4e", 0.3148, 0.1566, 0.5376], ["N", "4e", 0.0853, 0.5935, 0.9085], ["N", "4e", 0.1077, 0.6716, 0.1809], ["N", "4e", 0.167, 0.0783, 0.9649], ["N", "4e", 0.1937, 0.2181, 0.473], ["N", "4e", 0.2707, 0.2311, 0.2505], ["N", "4e", 0.3258, 0.047, 0.2665], ["N", "4e", 0.402, 0.1614, 0.8355], ["N", "4e", 0.4615, 0.7198, 0.0954], ["N", "4e", 0.4916, 0.0398, 0.362]], "relaxed_in": "r²SCAN+rVV10", "before_relaxation": {"source": "a measured one from the Crystallography Open Database", "space_group": "P2_1/c", "cell": {"a": 8.429, "b": 6.861, "c": 13.105, "beta": 120.48}, "sites": [["C", "4e", 0.058, 0.0996, 0.402], ["H", "4e", 0.0034, 0.1689, 0.6389], ["H", "4e", 0.1176, 0.6993, 0.6809], ["H", "4e", 0.1908, 0.0353, 0.0369], ["H", "4e", 0.1911, 0.5965, 0.2258], ["H", "4e", 0.193, 0.6379, 0.9628], ["H", "4e", 0.27, 0.041, 0.962], ["H", "4e", 0.2998, 0.1639, 0.5298], ["N", "4e", 0.0856, 0.59, 0.9095], ["N", "4e", 0.101, 0.6737, 0.1769], ["N", "4e", 0.1702, 0.0818, 0.9682], ["N", "4e", 0.1943, 0.2147, 0.4759], ["N", "4e", 0.2669, 0.2298, 0.2529], ["N", "4e", 0.3242, 0.0484, 0.267], ["N", "4e", 0.3978, 0.1631, 0.8371], ["N", "4e", 0.4648, 0.7217, 0.0966], ["N", "4e", 0.4913, 0.0431, 0.3607]]}}, "values": {"formation_energy_eV_per_atom": -0.023, "energy_above_hull_meV_per_atom": 202, "cohesive_energy_eV_per_atom": 3.98, "band_gap_eV": 4.91, "gap_is_direct": true, "least_direct_gap_eV": 4.91, "density_g_per_cm3": 1.56, "volume_Å3_per_atom": 9.09, "magnetic_order": "none", "covalent_groups_of_non_metals_per_formula_unit": {"CH7N4": 1, "N5": 1}, "dimensions_of_bonding": 0, "is_polar": false, "nearest_neighbours_Å": {"H–N": 1.01, "N–N": 1.31, "C–N": 1.33}, "neighbours": {"C": "3 N (2 at 1.33 and 1 at 1.34 Å)", "H1, H5 and H7": "1 N at 1.02 Å, facing 1 N at 1.90 to 1.99 Å (N–H···N 161 to 171°)", "H2 and H4": "1 N at 1.01 Å, facing 1 N at 2.10 to 2.20 Å (N–H···N 148 to 169°)", "H3 and H6": "1 N at 1.02 Å, facing 1 N at 2.39 to 2.46 Å (N–H···N 127 to 154°)", "N1 and N2": "2 H at 1.01 to 1.02 Å (118 to 121° apart) and 1 C at 1.33 Å", "N3": "2 H at 1.02 Å (108° apart) and 1 N at 1.40 Å", "N4": "1 H at 1.02 Å, 1 C at 1.34 Å and 1 N at 1.40 Å (C–N–N 120°)", "N5, N6, N7, N8 and N9": "2 N at 1.31 to 1.32 Å (107 to 109° apart)"}, "lowest_mixture_of_other_formulas": [{"formula": "NH3", "space_group": "P2_13", "share_of_atoms": 0.392, "formation_energy_eV_per_atom": -0.365, "structure_is_from": "the Materials Project"}, {"formula": "N2", "space_group": "P4_2/mnm", "share_of_atoms": 0.314, "formation_energy_eV_per_atom": -0.047, "structure_is_from": "the Materials Project"}, {"formula": "C3H6N6", "space_group": "P2_1/c", "share_of_atoms": 0.294, "formation_energy_eV_per_atom": -0.23}], "energy_above_that_mixture_meV_per_atom": 202}, "measured": ["The calculation began from the structure of COD 7237646 (doi:10.1039/C9TA01077G).", "Measured: volume 9.61 Å³/atom (150 K, diffraction)."], "notes_on_the_results": {"notes": ["DFT reaches this structure both by itself and after a learned potential has taken the relaxation's first steps. No distortion of lower symmetry was looked for, except any that an order of spins or orbitals brings, so the crystal may be unstable against one.", "Its volume ends 5% smaller than in the measured structure from which it began. The calculation leaves out thermal and zero-point expansion.", "The strongest bonds, judged by their lengths, form separate CH₇N₄ and N₅ groups, and the shortest contact between those is H–N at 1.90 Å. Between atoms other than H it is N–N at 2.88 Å.", "No moments survive from a start with parallel spins.", "The band gap is direct, at the zone-boundary point k = (0.5, 0, 0). Here k is in the reciprocal axes of the conventional cell."]}, "run_times": {"relaxation_and_ground_state": ["The learned potential PET-MAD, first guess at the structure, which DFT may not use (68 atoms): 33 s on 4 vCPUs (AMD EPYC).", "r²SCAN+rVV10 single point, 2 runs (68 atoms, 18 k-points, spin-polarised): 77 to 83 s each on 16 vCPUs (AMD EPYC).", "r²SCAN+rVV10 relaxation, 4 runs (68 atoms): from 57 s (60 k-points, 2 steps) to 7.0 min (18 k-points, 19 steps) on 16 vCPUs, summing to 13 min.", "r²SCAN+rVV10 single point with band energies, 2 runs (68 atoms, 18 k-points): 20 s (bands at 29 k-points) and 35 s (bands at 45 k-points) on 16 vCPUs (Intel Xeon).", "Together these used 4.5 vCPU-hours."]}}